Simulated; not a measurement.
{"formula": "Yb3AuIn3Ge2", "space_group": "P-62m", "property": "Bader charges", "method": {"name": "r²SCAN, with Bader's analysis of the density", "program": "our DFT code", "known_error": "In our tests on over 100 crystals, our DFT code's and VASP's mean charges of an element differed by 0.01 e in the median, and by about 0.3 e at most, in perchlorates, where our DFT code's match a calculation with all the electrons."}, "notes": ["A Bader charge is not an oxidation state: in a salt it's usually smaller, and in an alloy it also counts how the atoms share the space.", "Our own script averages the atoms' charges, and gives any maximum of the density on a bond between two like atoms of a non-metal or metalloid to those atoms.", "Electrons between the atoms, as in an electride, count as an atom's unless the density has a maximum there.", "The values leave out spin–orbit coupling.", "The remaining notes are on the crystal's structure and ground state.", "r²SCAN binds trivalent Yb too weakly, by about 0.6 eV for each Yb atom beyond its usual error, and divalent YbCl₂ by 0.4, in our tests against measurement. It also puts Yb's filled 4f levels too high, which narrows the gap of a compound of divalent Yb or closes it."], "caution": "The crystal's structure or ground state is in some doubt; see the notes after the results.", "structure": {"cell": {"a": 7.343, "c": 4.396}, "sites": [["Yb", "3f", 0.4174, 0, 0], ["Au", "1a", 0, 0, 0], ["In", "3g", 0.7503, 0, 0.5], ["Ge", "2d", "1/3", "2/3", 0.5]], "relaxed_in": "r²SCAN", "starting_structure": "a measured one from the Crystallography Open Database"}, "values": {"mean_charges_e": {"Yb": 1.36, "Au": -1.41, "In": 0.04, "Ge": -1.39}, "mean_basin_volumes_Å3": {"Yb": 17.4, "Au": 26.8, "In": 23.1, "Ge": 28.4}}, "ground_state": {"method": "r²SCAN", "program": "our DFT code", "energy_above_hull_meV_per_atom": 0, "magnetic_order": "none"}, "notes_on_the_results": {"notes": ["The remaining notes are on the crystal's structure and ground state.", "Spin–orbit coupling takes the ground state's density of states at the Fermi level from 0.39 to 0.94 per eV per atom. So large a change may come from a sharp peak, and is then unreliable."]}, "run_times": {"this_property": ["Our DFT code, r²SCAN single point with Bader charges (9 atoms, 539 k-points): 45 s on 4 vCPUs (AMD EPYC)."]}}